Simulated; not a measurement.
{"formula": "SrCu2O2", "space_group": "I4_1/amd", "property": "point defect", "of": {"defect": "La on Sr's site"}, "method": {"name": "HSE06 supercell at one k-point, with the atoms held where r²SCAN left them after a search in PBEsol, and corrected for its size", "program": "VASP 6.6.1, with our DFT code for the band gap and the permittivities, and pydefect 0.10.1 for the correction", "known_error": "Twenty donors' levels were 0.13 eV from measured ones on average, but the eight deeper than 0.1 eV were 0.3 off and the worst 1.2."}, "notes": ["Charges from +1 to −1 were calculated, in a supercell of 50 atoms whose images lie 9.8 Å apart. There, at one mean-value k-point, away from Γ, VASP relaxed eight defect structures with PBEsol, and then, with r²SCAN, the best at each charge that the defect held. A relaxation stops, often at its first step in the second functional, once it is predicted to gain under 4 meV more in the first or 8 meV in the second, and that gain is counted. One that runs out of steps may have up to 50 meV left. The size correction (after Kumagai and Oba) uses a static permittivity of 8.8 to 15.9 by axis.", "This La has its usual valence at a charge of +1, so at −1 the last electrons may be trapped on the host's atoms beside it. Only the nearest neighbours are listed, so longer bonds may be left out.", "The remaining notes are on the crystal's structure and ground state.", "r²SCAN binds monovalent Cu in oxides too weakly against divalent Cu and the metal, by about 0.1 eV for each Cu atom in our test against measurement. So it makes Cu₂O unstable against CuO and Cu, though the real one is stable.", "r²SCAN puts Cu's and Ag's filled d levels too high, so such a compound's gap is typically 0.8 to 1.5 eV too narrow, and can close."], "caution": "Some of these results are doubtful; see the notes after them.", "structure": {"origin_choice": 2, "cell": {"a": 5.459, "c": 9.795}, "sites": [["Sr", "4a", 0, 0.75, 0.125], ["Cu", "8d", 0, 0, 0.5], ["O", "8e", 0, 0.25, 0.1251]], "relaxed_in": "r²SCAN", "starting_structure": "a calculated one from the Materials Project"}, "values": {"host_band_gap_eV": 3.19, "stable_charges": [1, -1], "further_charges_may_be_stable": true, "transition_levels": [{"charges": "+1/-1", "above_valence_band_eV": 3.16, "below_conduction_band_eV": 0.03}]}, "ground_state": {"method": "r²SCAN", "program": "our DFT code", "energy_above_hull_meV_per_atom": 29, "magnetic_order": "none"}, "notes_on_the_results": {"notes": ["VASP then ran HSE06 on three of the defect's structures and on the perfect cell, with the atoms held. Those are the states that were stable in r²SCAN or might become so, and the hybrid hasn't tested any other charge. The valence-band top is the perfect cell's highest level, moved by r²SCAN's step from its k-point to the true top, and the gap of 3.2 eV is HSE06's by our DFT code.", "As the Fermi level rises through the gap, the defect's charge goes from +1 to −1. (+1/−1) lies 3.16 eV above the valence-band top and 0.03 eV below the conduction-band bottom. It takes more than one electron at once, but there the charge 0 lies 0.00 eV higher by a hydrogen-like estimate, so near that a negative U isn't shown.", "Counting from the valence-band top, the study from r²SCAN's energies, in the same gap, has (+1/−1) at 3.04 eV.", "At a charge of +1, it has 6 O at 2.37 to 2.58 Å, where Sr had 6 O at 2.45 to 2.73 Å. At a charge of −1, it has 6 O at 2.23 to 2.74 Å, where Sr had 6 O at 2.45 to 2.73 Å.", "Where La has a partly filled d or f shell, its levels are less sure, since its structures and spins are r²SCAN's, and a hybrid too can misplace such a shell. At a charge of −1 the extra electrons spread widely from each of the search's usual starting structures that settled in PBEsol, whose conduction band lies too low. So three distorted starting structures were relaxed again at a k-point where that band lies 0.19 eV higher. The lowest structure that kept those electrons localised was relaxed in r²SCAN at the usual k-point, and kept them there too.", "The level (+1/−1) lies so near the conduction-band bottom that the charge −1 may not be stable. HSE06 often makes so wide a gap too narrow, by a few tenths of an eV or, in the widest, by over 2 eV, so levels may lie further from one edge or both than is given, and one just inside the true gap may be missed."]}, "run_times": {"this_property": ["Our DFT code, r²SCAN single point (10 atoms, 75 k-points): 5 s on 4 vCPUs (Intel Xeon Platinum 8488C).", "Our DFT code, HSE06 single point (10 atoms, 75 k-points): 12 s on 16 vCPUs (AMD EPYC).", "Our DFT code, r²SCAN single point with band energies (10 atoms, 147 k-points, bands at 4 k-points): 7 s on 4 vCPUs (AMD EPYC).", "Our DFT code, r²SCAN DFPT Γ-point phonons, permittivity and Born charges with their ground state (10 atoms, 5×5×5 k-mesh, further k-points of its own for the field's response): 24 s on 16 vCPUs (AMD EPYC).", "pydefect, finite-size charge corrections, 10 runs: 2 to 3 s each on 4 vCPUs, summing to 21 s.", "Its runs, timed or not, include those on the perfect crystal, and the semilocal search for the defect's structures."]}}